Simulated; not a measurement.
{"formula": "Ba6Sr8Ir", "space_group": "R-3", "property": "plasma frequency and Fermi velocity", "method": {"name": "r²SCAN", "program": "The DFT code and BoltzTraP2 26.3.1", "known_error": "In our tests on 28 metals, its plasma frequencies missed the measured ones by 13% in the median and were mostly too high, most of all in the magnets Fe and FeSn, at 1.7 and 2.6 times the measured."}, "notes": ["BoltzTraP2 interpolated the bands from 2940 irreducible k-points. The sums over the Fermi surface are at 300 K, without spin–orbit coupling. The plasma frequency is Drude's, unscreened. All electrons are taken to have one mean free path λ, which isn't calculated. Correlations that make electrons heavier are left out.", "These are the figures of the magnetic order that is given, and can change much with that order.", "The remaining notes are on the crystal's structure and ground state.", "r²SCAN can give a metal moments that are too large, or that the real one lacks, and can choose the wrong order."], "caution": "The crystal's structure or ground state is in some doubt; see the notes after the results.", "structure": {"cell": {"a": 11.7, "c": 21.673}, "sites": [["Ba", "18f", 0.0524, 0.2424, 0.4164], ["Sr", "6c", 0, 0, 0.2469], ["Sr", "18f", 0.0495, 0.2252, 0.9211], ["Ir", "3a", 0, 0, 0]], "relaxed_in": "r²SCAN", "starting_structure": "a calculated one from the Alexandria database"}, "values": {"plasma_frequency_eV": 1.49, "rms_fermi_velocity_1e5_m_per_s": 2.19, "resistivity_times_mean_free_path_1e-16_ohm_m2": 52.3, "lowest_plasma_frequency_eV": 1.29, "highest_plasma_frequency_eV": 1.82, "resistivity_times_mean_free_path_along_best_axis_1e-16_ohm_m2": 37.7, "resistivity_times_mean_free_path_along_worst_axis_1e-16_ohm_m2": 64.8, "spin_polarisation_of_current_percent": 12}, "ground_state": {"method": "r²SCAN", "program": "dft", "energy_above_hull_meV_per_atom": 13, "magnetic_order": "ferromagnetic", "kind_of_order_is_decided_in_this_method": false}, "notes_on_the_results": {"notes": ["The plasma frequency is 1.29 eV in the ab plane and 1.82 along c, with a root mean square of 1.49.", "The resistivity times λ is 64.8 × 10⁻¹⁶ Ω m² in the ab plane and 37.7 along c, with a harmonic mean of 52.3.", "The mean plasma frequency is 1.11 eV for the majority spin and 0.99 eV for the minority spin, which add in squares. In these sums the two spins have 0.55 and 0.46 states per eV and atom, with root-mean-square velocities of 2.23 and 2.15 × 10⁵ m/s. With one relaxation time, the current's spin polarisation is 12%, in favour of the majority spin.", "The remaining notes are on the crystal's structure and ground state.", "The magnetic order is undecided, since no order with opposed spins was tried."]}, "run_times": {"this_property": ["r²SCAN single point with band energies, 14 runs (15 atoms, 5×5×5 k-mesh, spin-polarised): from 2.3 min (bands at 16 k-points) to 7.8 min (bands at 735 k-points) on 16 vCPUs, summing to 58 min.", "BoltzTraP2, band interpolation and Boltzmann transport, 5 runs (15 atoms): from 2 s (20 bands, 16 irreducible k-points) to 64 s (21 bands, 2,940 irreducible k-points) on 4 vCPUs (AMD EPYC), summing to 78 s.", "Together these used 16 vCPU-hours."]}}